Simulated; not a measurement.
{"formula": "SiO2", "space_group": "P3_221", "property": "point defect", "of": {"defect": "H on O's site"}, "method": {"name": "HSE06 supercell at one k-point, with the atoms relaxed from where r²SCAN left them after a search in PBEsol, and corrected for its size, with r²SCAN's changes of energy in a larger supercell of 162 atoms", "program": "VASP 6.6.1, with our DFT code for the band gap and the permittivities, and pydefect 0.10.1 for the correction", "known_error": "This sort of defect wasn't checked systematically, but donors' levels deeper than 0.1 eV were 0.3 eV from measured ones on average, and anion vacancies' 0.5 eV; those tests had no larger supercell and no relaxation in the hybrid. This method failed a later check on impurities of many sorts, though it would have passed without the cases in Ge. It missed 11 of 52 measured levels, and we allowed at most a fifth. With each missed one put at a band edge, it was off by 17% of the gap on average, and a guess of mid-gap by 24%. That leaves out 54 more, which it hadn't settled or hadn't been run for. Of the 33 in hosts other than Ge it missed 2, and was off by 9%, against that guess's 24%."}, "notes": ["Charges from +1 to −1 were calculated, in a supercell of 72 atoms whose images lie 9.8 Å apart. There, at one mean-value k-point, away from Γ, VASP relaxed twelve defect structures with PBEsol, and then, with r²SCAN, the best at each charge that the defect held. A relaxation stops, often at its first step in the second functional, once it is predicted to gain under 4 meV more in the first or 8 meV in the second, and that gain is counted. One that runs out of steps may have up to 50 meV left. The size correction (after Kumagai and Oba) uses a static permittivity of 4.4 to 4.6 by axis.", "Only the nearest neighbours are listed, so longer bonds may be left out.", "The remaining notes are on the crystal's structure and ground state.", "The gap in r²SCAN is typically 20 to 30% too narrow, by our tests."], "caution": "Some of these results are doubtful; see the notes after them.", "values": {"host_band_gap_eV": 7.81, "stable_charges": [1, 0, -1], "transition_levels": [{"charges": "+1/0", "above_valence_band_eV": 5.01, "below_conduction_band_eV": 2.8}, {"charges": "0/-1", "above_valence_band_eV": 5.17, "below_conduction_band_eV": 2.64}], "capture_of_a_carrier": {"charge_before": 0, "captures": "hole", "zero_phonon_line_eV": 5.01, "relaxation_energy_eV": 1.47, "mean_phonon_energy_meV": 84, "huang_rhys_factor": null, "classical_barrier_to_nonradiative_capture_eV": 2.14, "emission_peak_if_radiative_eV": 3.54, "emission_width_at_300_K_eV": 0.86}}, "structure": {"cell": {"a": 4.923, "c": 5.418}, "sites": [["Si", "3a", 0.4693, 0, "2/3"], ["O", "6c", 0.1448, 0.7315, 0.5483]], "relaxed_in": "r²SCAN", "starting_structure": "a measured one from the Crystallography Open Database"}, "ground_state": {"method": "r²SCAN", "program": "our DFT code", "energy_above_hull_meV_per_atom": 0, "magnetic_order": "none"}, "notes_on_the_results": {"notes": ["VASP then relaxed the perfect cell and three of the defect's structures in HSE06, on the same lattice. The perfect cell's atoms moved by up to 0.02 Å, which gained 0.05 eV, and the defect's structures were given the same moves beforehand. The valence-band top is the perfect cell's highest level, moved by r²SCAN's step from its k-point to the true top. The gap of 7.81 eV is HSE06's by our DFT code on r²SCAN's structure, plus the 0.03 eV by which relaxing widened it at the cell's k-point.", "With r²SCAN, VASP also relaxed the states that are stable or nearly so in a larger supercell, of 162 atoms whose images lie 13.8 Å apart, and corrected them likewise. That changed their energies by −0.01 eV at +1, −0.03 eV at 0 and −0.06 eV at −1. HSE06 wasn't run in that cell, and its energies at those charges are given the same changes.", "As the Fermi level rises through the gap, the defect's charge goes from +1 to 0, then −1. (+1/0) lies 5.01 eV above the valence-band top and 2.80 eV below the conduction-band bottom. (0/−1) lies 5.17 eV above the valence-band top and 2.64 eV below the conduction-band bottom.", "Counting from the valence-band top, the study from r²SCAN's energies, in HSE06's gap of 7.78 eV on r²SCAN's structure, has (+1/0) at 4.98 eV; (0/−1) at 5.28 eV.", "At a charge of +1, it has 2 Si at 1.63 to 1.67 Å, where O had 2 Si at 1.61 Å. At a charge of 0, with one unpaired electron and 67% of the atoms' spin on two Si, it has 2 Si at 1.67 to 1.75 Å, where O had 2 Si at 1.61 Å. At a charge of −1, it has 1 Si at 1.52 Å, where O had 2 Si at 1.61 Å (of which 1 Si is now 2.64 Å away), and lies 1.4 Å off the site.", "The defect's own relaxation in HSE06 gained 0.01 eV at +1, 0.00 eV at 0 and 0.01 eV at −1.", "At a charge of 0 the defect can capture a hole from the valence-band top, which frees 5.01 eV. The atoms then move, by 4.1 amu^½ Å in mass-weighted distance, and give 1.47 eV to phonons, so the emission peaks at 3.54 eV. Of that relaxation, 0.39 eV is the correction for the cell's size, mostly for the ions' polarisation beyond it. The motion and its forces are only those within the cell. By the forces that set off that motion, the phonons' mean energy is 84 meV, and so the Huang–Rhys factor is 17. That makes the band 0.83 eV wide at half its height in the cold, and 0.86 eV at 300 K. The two states' parabolas cross 2.1 eV up, which is the classical barrier to capture without light. Any error in HSE06's gap passes into these energies. Stiff modes rule the phonons' mean energy, and far softer ones the atoms' motion, so that Huang–Rhys factor can't be trusted. In our one test, HSE06 put the emission of C in GaN 0.6 eV too low.", "The charge 0 is stable by only 0.08 eV, which is within this method's error, so it may not be stable at all. HSE06 often makes so wide a gap too narrow, by a few tenths of an eV or, in the widest, by over 2 eV, so levels may lie further from one edge or both than is given, and one just inside the true gap may be missed.", "The functionals r²SCAN and HSE06 agree that this defect can turn positive (a donor level) or negative (an acceptor level), and that it is stable at a charge of +1, 0 and −1. A level counts here however deep it is, and needn't dope the crystal. Of the levels that can be compared, (0/−1) differs most: r²SCAN and HSE06 put it 68% and 66% of the way up their gaps, and differ by 2% of the gap. These results aren't independent: the hybrid starts from r²SCAN's structures and spins and tries no other charge, and r²SCAN takes HSE06's band edges. The defect wasn't calculated in DD-RSH-CAM."]}, "run_times": {"this_property": ["Our DFT code, r²SCAN single point (9 atoms, 5×5×5 k-mesh): 3 s on 4 vCPUs (AMD EPYC).", "Our DFT code, HSE06 single point with band energies (9 atoms, 4×4×4 k-mesh, bands at 3 k-points): 11 s on 16 vCPUs (AMD EPYC).", "Our DFT code, r²SCAN single point with band energies (9 atoms, 180 k-points, bands at 4 k-points): 4 s on 4 vCPUs (AMD EPYC).", "Our DFT code, r²SCAN DFPT Γ-point phonons, permittivity and Born charges with their ground state (9 atoms, 5×5×5 k-mesh, further k-points of its own for the field's response): 11 s on 16 vCPUs (AMD EPYC).", "pydefect, finite-size charge corrections, 17 runs: 2 to 3 s each on 4 vCPUs, summing to 49 s.", "Its runs, timed or not, include those on the perfect crystal, and the semilocal search for the defect's structures."]}}